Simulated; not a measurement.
{"formula": "K3ScSi2O7", "space_group": "P6_3/mmc", "property": "large polarons", "method": {"name": "r²SCAN, by Fröhlich's model and Feynman's solution of it, from the band masses, the Born charges and the vibrations at Γ", "program": "dft", "known_error": "In our tests on six simple semiconductors and halides, the electrons' coupling lay within 20% of the value that follows from measurements in five (listed by Devreese, arXiv:cond-mat/0004497) and was half of it in CuCl (whose measured phonon we took from memory), and holes, edges of d or f bands and compounds of Pb, Bi or Po weren't tested."}, "notes": ["Masses are in electron masses, at the polar phonons' energy from each band edge, and α is the Fröhlich coupling. The model leaves out short-range forces, which can trap a carrier whatever its α.", "The remaining notes are on the crystal's structure and ground state.", "The gap in r²SCAN is typically 20 to 30% too narrow, by our tests."], "caution": "Some of these results are doubtful; see the notes after them.", "values": {"electron_frohlich_coupling": 3.02, "electron_polaron_binding_meV": 200, "electron_polaron_mass_m_e": 1.2, "hole_frohlich_coupling": 5.84, "hole_polaron_binding_meV": null, "hole_polaron_mass_m_e": null, "mean_longitudinal_polar_phonon_meV": 64}, "structure": {"cell": {"a": 5.617, "c": 13.713}, "sites": [["K", "2b", 0, 0, 0.25], ["K", "4f", "1/3", "2/3", 0.5914], ["Sc", "2a", 0, 0, 0], ["Si", "4f", "1/3", "2/3", 0.1292], ["O", "2c", "1/3", "2/3", 0.25], ["O", "12k", 0.175, 0.35, 0.0922]], "relaxed_in": "r²SCAN", "starting_structure": "a measured one from the Crystallography Open Database"}, "ground_state": {"method": "r²SCAN", "program": "dft", "energy_above_hull_meV_per_atom": 0, "magnetic_order": "none"}, "notes_on_the_results": {"notes": ["ε∞ is 2.76 and ε₀ is 8.52, and 1/ε∞ − 1/ε₀, as a mean over directions, is 0.245. The longitudinal polar modes that screen most lie between 26 and 132 meV. One mean stands for them only roughly.", "Electrons, at Γ: the conductivity mass is 0.65, and α uses ⟨√m⟩² = 0.65. Summed over the polar modes, α is 3.02, and with a mean phonon of 64 meV the length √(ħ/2mω) is 9.6 Å. The polaron is bound by 200 meV, and its mass is 1.2.", "Holes, at Γ: the conductivity mass is 2.0, and α uses ⟨√m⟩² = 2.5, over 2 bands. Summed over the polar modes, α is 5.84, and with a mean phonon of 65 meV the length √(ħ/2mω) is 4.8 Å. The polaron is bound by 421 meV, and its mass is 88. With the band's anisotropy, the coupling is taken to add to the polaron's mass as α = 8.45 would in a round band. The bands' mixing, which is left out, would make the polaron heavier. By direction and band, the masses run from about 1.2 to 28 or more, so one mass stands for them only roughly. The polaron's binding and mass count as no value, since so strongly coupled a carrier may well trap itself and hop, which a large polaron's model doesn't describe.", "The lowest vibration at Γ, at 22 cm⁻¹, is too near zero to tell whether the crystal would distort."]}, "run_times": {"this_property": ["r²SCAN DFPT Γ-point phonons, permittivity and Born charges with their ground state (26 atoms, 32 k-points, further k-points of its own for the field's response): 53 s on 16 vCPUs (AMD EPYC).", "r²SCAN single point with band energies (26 atoms, 32 k-points, bands at 42 k-points): 9 s on 16 vCPUs (AMD EPYC).", "Together these used 17 vCPU-minutes."]}}